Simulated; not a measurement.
{"formula": "Sr3In2Ge2", "space_group": "Immm", "property": "electric field gradients and quadrupole couplings", "method": {"name": "r²SCAN", "program": "dft", "known_error": "In our tests on 74 crystals, 83 quadrupole couplings of various elements lay typically 10% from the measured ones, and within 25% four times in five, though small ones can be far off."}, "notes": ["The gradients are for atoms at rest. Vzz is the tensor's principal value of largest size. A coupling is the size of eQVzz/h, for the isotope's tabulated quadrupole moment Q (Stone, IAEA, INDC(NDS)-0833, 2021). A site's number counts its element's sites in the structure's order.", "Spin–orbit coupling is left out, which can move the gradients at and beside In. In our tests it moved some heavy elements' by next to nothing, and Bi's in Bi₂Se₃ by over half."], "caution": "Some of these results are doubtful; see the notes after them.", "structure": {"cell": {"a": 4.377, "b": 4.89, "c": 20.053}, "sites": [["Sr", "2a", 0, 0, 0], ["Sr", "4j", 0.5, 0, 0.1862], ["In", "4i", 0, 0, 0.4305], ["Ge", "4j", 0.5, 0, 0.3514]], "relaxed_in": "r²SCAN", "starting_structure": "a calculated one from the Alexandria database"}, "values": {"sites": {"Sr1": {"Vzz_1e21_V_per_m2": -4.39, "asymmetry": 0.25, "isotope": "87Sr", "quadrupole_coupling_size_MHz": 32.4, "highest_NQR_line_MHz": 5.37}, "Sr2": {"Vzz_1e21_V_per_m2": 0.37, "asymmetry": 0.65, "isotope": "87Sr", "quadrupole_coupling_size_MHz": 2.76, "highest_NQR_line_MHz": 0.443}, "In": {"Vzz_1e21_V_per_m2": -2.59, "asymmetry": 0.79, "Vzz_axis": "along c (towards a neighbouring In)", "isotope": "115In", "quadrupole_coupling_size_MHz": 48.3, "highest_NQR_line_MHz": 7.63}, "Ge": {"Vzz_1e21_V_per_m2": -5.09, "asymmetry": 0.11, "isotope": "73Ge", "quadrupole_coupling_size_MHz": 24.1, "highest_NQR_line_MHz": 4.02}}}, "ground_state": {"method": "r²SCAN", "program": "dft", "energy_above_hull_meV_per_atom": 39, "magnetic_order": "none"}, "notes_on_the_results": {"notes": ["By Löwdin's projections, In's p orbital along the axis of Vzz holds 0.72 electrons, and the two across it 0.74 each on average. These counts move charge from anions to cations, so they compare only between sites with like neighbours, and to about 0.03 electron. In our tests an imbalance of under 0.2 electron followed the gradient poorly.", "At Sr1, Sr2 and Ge, a coarser mesh of k-points may change the gradient by up to a quarter, or by 0.04 × 10²¹ V/m² where it is small."]}, "run_times": {"this_property": ["r²SCAN single point with electric field gradients, 2 runs (7 atoms): 11 s (1,125 k-points) and 16 s (1,920 k-points) on 16 vCPUs (AMD EPYC).", "r²SCAN single point (7 atoms, 480 k-points): 22 s on 4 vCPUs (AMD EPYC).", "Together these used 8.7 vCPU-minutes."]}}